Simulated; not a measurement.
{"formula": "Na5GeAs3", "space_group": "P2_1/c", "property": "orbital make-up of the electronic states", "method": {"name": "r²SCAN, with Löwdin's projections of the states", "program": "our DFT code", "known_error": "In our tests on 61 crystals, our DFT code and VASP agreed within 0.05 eV on a centre and 1 point on a share nine times in ten, but another choice of orbitals often changes a share by 10 to 60% of itself, and typically moves a centre by 0.1 eV, or by 0.3 for an early metal's d and 0.7 for a metal's p."}, "notes": ["Our DFT code projects the states on free atoms' orbitals, made orthogonal by Löwdin's method, and our own script averages over energy, so counts and shares are approximate.", "A shell's centre is the mean energy of the middle 80% of its filled states, over all its element's atoms, and its marks are the means around their 10% and 90% points. Its count includes its share of the bonds, so a formally empty shell has one too.", "Energies are from the valence-band top, and states are counted down to −17 eV. A shell may have gaps between its marks, so its centre is a mean and needn't be a level. Weight in a distant band can pull a mark far out, and the centre too.", "The shares of the highest filled and the lowest empty state are means over any states that are degenerate with them. Those within 0.3 eV can differ, since a flatter band nearby can outweigh that state.", "The rest of the states lies in shells that aren't named, such as most elements' outer s, or in no orbital, as between the atoms. Most metals' empty p shells aren't projected on, so their neighbours' counts and shares take in part of that weight."], "structure": {"cell": {"a": 8.282, "b": 7.527, "c": 15.771, "beta": 121.61}, "sites": [["Na", "4e", 0.0035, 0.1632, 0.0809], ["Na", "4e", 0.0797, 0.0044, 0.7578], ["Na", "4e", 0.2624, 0.5179, 0.0868], ["Na", "4e", 0.3154, 0.6463, 0.7421], ["Na", "4e", 0.4153, 0.0351, 0.0852], ["Ge", "4e", 0.341, 0.1438, 0.4122], ["As", "4e", 0.072, 0.235, 0.9182], ["As", "4e", 0.3427, 0.6903, 0.9329], ["As", "4e", 0.359, 0.2396, 0.2697]], "relaxed_in": "r²SCAN", "starting_structure": "a measured one from the Crystallography Open Database"}, "values": {"filled_shells": {"Ge 4s": {"electrons_per_atom": 1.3, "centre_eV": -8.94, "lower_mark_eV": -12.2, "upper_mark_eV": -6.2}, "Ge 4p": {"electrons_per_atom": 2.5, "centre_eV": null, "lower_mark_eV": null, "upper_mark_eV": -1.8}, "As 4s": {"electrons_per_atom": 1.7, "centre_eV": -9.67, "lower_mark_eV": -11.5, "upper_mark_eV": -5.6}, "As 4p": {"electrons_per_atom": 4.3, "centre_eV": -1.5, "lower_mark_eV": -4.1, "upper_mark_eV": -0.3}}, "shares_within_0.3_eV_of_the_valence_band_top_percent": {"As 4p": 95, "the rest": 4}, "shares_within_0.3_eV_of_the_conduction_band_bottom_percent": {"As 4p": 44, "Ge 4s": 22, "Ge 4p": 6, "As 4s": 2, "the rest": 26}, "shares_of_the_highest_filled_state_percent": {"As 4p": 98, "the rest": 2}, "shares_of_the_lowest_empty_state_percent": {"As 4p": 40, "Ge 4s": 23, "Ge 4p": 6, "As 4s": 2, "the rest": 28}}, "ground_state": {"method": "r²SCAN", "program": "our DFT code", "energy_above_hull_meV_per_atom": 0, "magnetic_order": "none"}, "notes_on_the_results": {"notes": ["Part of Ge 4p lies far down, among the s bands, which pull its lower mark down to −10.1 eV, and can pull its centre too, which comes out at −4.39 eV, so neither is given as a value.", "The remaining notes are on the crystal's structure and ground state.", "At its size, the gap in r²SCAN is typically 20 to 40% too narrow, by our tests, and can be under half the real one."]}, "run_times": {"this_property": ["Our DFT code, r²SCAN single point with density of states (36 atoms, 36 k-points, 280-point k-mesh for the density of states): 2.7 min on 16 vCPUs (AMD EPYC)."]}}